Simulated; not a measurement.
{"formula": "C13H13N", "space_group": "P2_1", "property": "Bader charges", "method": {"name": "r²SCAN+rVV10, with Bader's analysis of the density", "program": "our DFT code", "known_error": "In our tests on over 100 crystals, our DFT code's and VASP's mean charges of an element differed by 0.01 e in the median, and by about 0.3 e at most, in perchlorates, where our DFT code's match a calculation with all the electrons."}, "notes": ["Sites are numbered by element in the order of the structure's list, and are given only where an element's atoms differ by 0.05 e or more.", "A Bader charge is not an oxidation state: in a salt it's usually smaller, and in an alloy it also counts how the atoms share the space.", "Our own script averages the atoms' charges, and gives any maximum of the density on a bond between two like atoms of a non-metal or metalloid to those atoms.", "The remaining notes are on the crystal's structure and ground state.", "In a crystal of molecules, the gap in r²SCAN+rVV10 was typically 35 to 45% narrower than by G₀W₀ in our tests."], "values": {"mean_charges_e": {"C": 0.07, "H": 0.03, "N": -1.29}, "charges_of_unlike_sites_e": {"C1": 0.03, "C2": 0.01, "C3": 0.02, "C4": 0.02, "C5": 0.6, "C6": -0.03, "C7": -0.04, "C8": 0.51, "C9": -0.02, "C10": -0.05, "C11": -0.05, "C12": -0.05, "C13": -0.04, "H1": 0.04, "H2": 0.04, "H3": -0.02, "H4": -0.01, "H5": 0.01, "H6": 0.01, "H7": 0.0, "H8": 0.02, "H9": 0.08, "H10": 0.04, "H11": 0.06, "H12": 0.05, "H13": 0.07}, "mean_basin_volumes_Å3": {"C": 9.6, "H": 6.5, "N": 16.2}}, "structure": {"cell": {"a": 8.231, "b": 6.277, "c": 8.955, "beta": 100.76}, "sites": [["C", "2a", 0.0121, 0, 0.3917], ["C", "2a", 0.0377, 0.7738, 0.813], ["C", "2a", 0.0679, 0.3258, 0.7159], ["C", "2a", 0.0935, 0.164, 0.3041], ["C", "2a", 0.1493, 0.621, 0.9126], ["C", "2a", 0.1691, 0.4088, 0.8618], ["C", "2a", 0.2816, 0.2798, 0.9522], ["C", "2a", 0.3378, 0.5681, 0.1346], ["C", "2a", 0.3711, 0.3563, 0.0913], ["C", "2a", 0.421, 0.646, 0.2766], ["C", "2a", 0.4321, 0.812, 0.6744], ["C", "2a", 0.4663, 0.0205, 0.63], ["C", "2a", 0.488, 0.2313, 0.189], ["H", "2a", 0.0156, 0.3834, 0.1147], ["H", "2a", 0.0303, 0.7249, 0.2545], ["H", "2a", 0.0809, 0.5781, 0.554], ["H", "2a", 0.1023, 0.9289, 0.4833], ["H", "2a", 0.1165, 0.8709, 0.7535], ["H", "2a", 0.1454, 0.2219, 0.6605], ["H", "2a", 0.1625, 0.283, 0.38], ["H", "2a", 0.182, 0.0832, 0.2461], ["H", "2a", 0.3017, 0.1169, 0.9187], ["H", "2a", 0.3437, 0.7143, 0.5992], ["H", "2a", 0.3938, 0.807, 0.3087], ["H", "2a", 0.4034, 0.0822, 0.5213], ["H", "2a", 0.4883, 0.5704, 0.8456], ["N", "2a", 0.229, 0.6967, 0.0437]], "relaxed_in": "r²SCAN+rVV10", "starting_structure": "a measured one from the Crystallography Open Database"}, "ground_state": {"method": "r²SCAN+rVV10", "program": "our DFT code", "energy_above_hull_meV_per_atom": 121, "magnetic_order": "none"}, "notes_on_the_results": {"notes": ["The remaining notes are on the crystal's structure and ground state.", "Its volume ends 9% smaller than in the measured structure from which it began. The calculation leaves out thermal and zero-point expansion."]}, "run_times": {"this_property": ["Our DFT code, r²SCAN+rVV10 single point with Bader charges (54 atoms, 90 k-points): 28 s on 16 vCPUs (AMD EPYC)."]}}